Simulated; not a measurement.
{"formula": "Tl3VS4", "space_group": "I-43m", "property": "relaxed structure and ground state", "method": {"name": "optB86b-vdW", "program": "VASP 6.6.1", "in_general": "The crystal is relaxed with density functional theory in VASP, a plane-wave PAW code, using optB86b-vdW, a nonlocal van der Waals functional, with spin. DFT starts from a learned potential's guess (PET-MAD or PET-OMat) where that lies near the starting structure, and from the starting structure too where the guess goes far. A few collinear magnetic orders are tried wherever a moment survives, and the relaxation keeps the starting symmetry unless such an order lowers it. All this is at 0 K, for perfectly ordered crystals, without zero-point energy, spin–orbit coupling or a Hubbard U. VASP gives the energies, forces and stresses, and our own optimiser moves the atoms and the cell, with the stress corrected for the finite cutoff.", "caveats": ["Spin–orbit coupling, which is left out, may narrow this gap. In our tests on 202 insulators with thallium, pooled over methods from PBE and r²SCAN to hybrids and G₀W₀, it took 0.15 eV off the gap in the median, and up to 1.0."]}, "structure": {"cell": {"a": 7.523}, "sites": [["Tl", "6b", 0, 0.5, 0.5], ["V", "2a", 0, 0, 0], ["S", "8c", 0.166, 0.166, 0.166]], "relaxed_in": "optB86b-vdW", "starting_structure": "a measured one from the Crystallography Open Database", "before_relaxation": {"space_group": "I-43m", "cell": {"a": 7.504}, "sites": [["Tl", "6b", 0, 0.5, 0.5], ["V", "2a", 0, 0, 0], ["S", "8c", 0.167, 0.167, 0.167]]}}, "values": {"volume_Å3_per_atom": 26.61, "density_g_per_cm3": 6.18, "formation_energy_eV_per_atom": -0.648, "band_gap_eV": 1.89, "least_direct_gap_eV": 1.89, "magnetic_order": "none"}, "measured": ["Measured at an unlisted temperature: a = 7.504 Å (Comptes Rendus Hebdomadaires des Seances de l'Academie des Sciences, Serie C, Sciences Chimiques 287, 47, 1978; COD 1530958). The relaxed volume is 0.8% larger. In the measured cell, the relaxed fractional coordinates put every atom within 0.02 Å of its measured place."], "notes_on_the_results": {"notes": ["Relaxed Tl₃VS₄: space group I-43m, 8 atoms in the primitive cell, 26.61 Å³ per atom, 6.18 g/cm³", "Neighbours: Tl has 4 S at 3.07 Å, 4 Tl at 3.76 Å and 2 V at 3.76 Å. V has 4 S at 2.16 Å [VS₄ tetrahedron]. S has 1 V at 2.16 Å and 3 Tl at 3.07 Å.", "Formation energy: −0.648 eV per atom, from hcp Tl (space group P6_3/mmc), bcc V (space group Im-3m) and orthorhombic S₈ (space group Fddd).", "Magnetism: no moments survive from a start with parallel spins.", "Band gap (optB86b-vdW): 1.89 eV, direct, at N. Spin–orbit coupling, which is left out, may narrow this gap. In our tests on 202 insulators with thallium, pooled over methods from PBE and r²SCAN to hybrids and G₀W₀, it took 0.15 eV off the gap in the median, and up to 1.0."]}, "run_times": {"this_calculation": ["VASP, optB86b-vdW single point (8 atoms, 3×3×3 k-mesh, spin-polarised, light settings): 28 s on 16 vCPUs (Intel Xeon).", "The learned potential PET-OMat, finite-difference Hessian to precondition DFT's relaxation, 2 runs (8 atoms): 11 s each on 4 vCPUs (AMD EPYC).", "VASP, optB86b-vdW relaxation, 2 runs (8 atoms): 86 s (3×3×3 k-mesh, 4 steps) and 1.9 min (5×5×5 k-mesh, 3 steps) on 16 vCPUs (Intel Xeon).", "VASP, optB86b-vdW single point with band energies (8 atoms, 4×4×4 k-mesh, bands at 59 k-points): 67 s on 16 vCPUs (Intel Xeon).", "Together these used 81 vCPU-minutes."]}}